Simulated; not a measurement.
{"formula": "BaSrPd2Ga2", "space_group": "P-3m1", "property": "electric field gradients and quadrupole couplings", "method": {"name": "r²SCAN", "program": "our DFT code", "known_error": "In our tests on 74 crystals, 83 quadrupole couplings of various elements lay typically 10% from the measured ones, and within 25% four times in five, though small ones can be far off."}, "notes": ["The gradients are for atoms at rest. Vzz is the tensor's principal value of largest size. A coupling is the size of eQVzz/h, for the isotope's tabulated quadrupole moment Q (Stone, IAEA, INDC(NDS)-0833, 2021).", "The gradient at Pd is what is left of large parts that cancel. In our repeats of gradients over 0.3 × 10²¹ V/m² that passed our other checks, our DFT code's and VASP's sizes differed by over a quarter at 3 of 36 sites of Pd and 12 of 55 of Pt."], "caution": "Some of these results are doubtful; see the notes after them.", "structure": {"cell": {"a": 4.385, "c": 9.301}, "sites": [["Ba", "1a", 0, 0, 0], ["Sr", "1b", 0, 0, 0.5], ["Pd", "2d", "1/3", "2/3", 0.2631], ["Ga", "2d", "1/3", "2/3", 0.7374]], "relaxed_in": "r²SCAN", "starting_structure": "a calculated one from the Alexandria database"}, "values": {"sites": {"Ba": {"Vzz_1e21_V_per_m2": -12.6, "asymmetry": 0.0, "isotope": "137Ba", "quadrupole_coupling_size_MHz": 71.9, "highest_NQR_line_MHz": 36.0}, "Sr": {"Vzz_1e21_V_per_m2": -3.89, "asymmetry": 0.0, "isotope": "87Sr", "quadrupole_coupling_size_MHz": 28.7, "highest_NQR_line_MHz": 4.78}, "Pd": {"Vzz_1e21_V_per_m2": 6.84, "asymmetry": 0.0, "isotope": "105Pd", "quadrupole_coupling_size_MHz": 109, "highest_NQR_line_MHz": 32.8}, "Ga": {"Vzz_1e21_V_per_m2": 10.7, "asymmetry": 0.0, "Vzz_axis": "along c", "isotope": "69Ga", "quadrupole_coupling_size_MHz": 44.2, "highest_NQR_line_MHz": 22.1}}}, "ground_state": {"method": "r²SCAN", "program": "our DFT code", "energy_above_hull_meV_per_atom": 55, "magnetic_order": "none"}, "notes_on_the_results": {"notes": ["By Löwdin's projections, Ga's p orbital along the axis of Vzz holds 0.62 electrons, and the two across it 0.76 each on average. These counts move charge from anions to cations, so they compare only between sites with like neighbours, and to about 0.03 electron. In our tests an imbalance of under 0.2 electron followed the gradient poorly.", "At Ba, Sr and Pd, a coarser mesh of k-points may change the gradient by up to a quarter, or by 0.04 × 10²¹ V/m² where it is small."]}, "run_times": {"this_property": ["Our DFT code, r²SCAN single point with electric field gradients (6 atoms, 3,087 k-points): 11 s on 16 vCPUs (AMD EPYC).", "Our DFT code, r²SCAN single point with electric field gradients (6 atoms, 1,575 k-points): 33 s on 4 vCPUs (AMD EPYC).", "Our DFT code, r²SCAN single point (6 atoms, 576 k-points): 21 s on 4 vCPUs (AMD EPYC).", "Together these used 6.5 vCPU-minutes."]}}